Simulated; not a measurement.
{"molecule": "HfMe4", "what": "How tetramethylhafnium ionises, takes up an electron and breaks into ions, in the gas", "formula": "C4H12Hf", "ligands": {"Me": "methyl"}, "about": "Each species is calculated as one molecule in vacuum, in its lowest form found. Molecules are chosen to fill series, and some have never been made.", "series": ["The ions of MMe4, in the gas", "The ions of HfX4, in the gas", "The ions of HfCp₄₋ₙMeₙ, in the gas", "The ions of HfMeₙ, in the gas", "The ions of HfMe₄₋ₙFₙ, in the gas", "The ions of HfMe₄₋ₙClₙ, in the gas", "The ions of HfMe₄₋ₙ(NMe2)ₙ, in the gas", "Ions by the loss of Me from MMe4, in the gas", "Ions by the loss of X from HfX4, in the gas", "Ions by the loss of Me from HfCp₄₋ₙMeₙ, in the gas", "Ions by the loss of Me from HfMeₙ, in the gas"], "method": {"program": "PySCF 2.15.1, with density fitting. Our own code converges most of its orbitals, by direct minimisation, moves the atoms, and does some of its sums in a faster order.", "structures": "Relaxed in ωB97X-D3(BJ) and def2-TZVP (def2-SVP on C and H past 12 atoms), with core potentials beyond Kr, and with diffuse s and p functions for an anion. Differences of its forces gave the harmonic vibrations. Hirshfeld's charges and spins rest on spherical, spin-restricted Hartree–Fock atoms in their ground configurations, with fractional fillings.", "search": "A neutral's shapes, conformers and spins were searched with the learned potential OrbMol-v2, and then with DFT. Each ion was relaxed in its likely spins, first in def2-SVP, from the neutral's structure, from forms that the potential proposed and, with up to 8 atoms, from stretched and bent ones. It's the lowest form that any start reached, even if its bonds changed. Other isomers weren't searched for, and may lie lower.", "energies": "Differences of single points on those structures, with all electrons and scalar relativity (X2C), in x2c-TZVPPall with diffuse s, p and d functions (on H, x2c-TZVPall with a diffuse s). Each electronic state is the lowest found in ωB97X-D3(BJ), and the other methods start from it. Open shells are unrestricted, and so is a singlet where that was found to lower it. The main method is ωB97M-V, whose VV10 term is added after convergence, and B2GP-PLYP is a double hybrid. Each species has the spin that is lowest in ωB97M-V, unless all three other functionals put another lower. PBE0, and r²SCAN more so, tend to spread a hole or an extra electron too widely, which makes such ions too stable. An anion counts only if it holds its electron, in ωB97M-V and at its own structure, since the energy of one that doesn't depends on the basis.", "CCSD(T)": "On BHandHLYP's determinant of the same state, in x2c-QZVPPall with diffuse s to f functions (on H, x2c-TZVPPall with diffuse s and p). The empty orbitals are cut to the natural ones with fillings over about 10⁻⁴, and MP2 adds the rest. The valence is correlated, with the outer core of groups 1 to 12 and the filled d shell of groups 13 and 14. It isn't extrapolated to a complete basis.", "shared_terms": "Every method's value includes the same spin–orbit shift, from two-component X2C with Boettger's screening, in a split-valence basis, with 30% exact and 70% non-collinear Slater exchange, whose spin part is scaled where a transition metal's spin would otherwise change. In tests that scaling itself lowered a state by up to 0.14 eV (2% of an ionisation energy), and which states had it isn't recorded. The shift can also miss much of a degenerate level's lowering, which matters most in small radicals of heavy metals. Adiabatic values and thresholds are for 0 K, with the same unscaled zero-point energies. Vertical ones have none. An affinity is positive where the anion lies below the neutral.", "neutrals_whose_search_was_refined_in_PBE0-D3(BJ)_in_dft": ["HfMe4", "HfMe3", "CH3"]}, "checks_against_measurements": ["On 24 measured vertical ionisation energies of transition metals' compounds (d⁰ and d¹⁰ halides and oxides, metallocenes and two carbonyls), ωB97M-V is off by a mean of 0.22 eV (2.3%), which passes the limit of 5% that was set beforehand, as do its trends. It had no case like this one, so this counts as unchecked.", "On 23 measured adiabatic ionisation energies of transition metals' compounds (small oxides, carbonyls, Cp compounds and three monofluorides), ωB97M-V is off by a mean of 0.22 eV (2.9%), which passes the limit of 5% that was set beforehand, as do its trends. It had no case like this one, so this counts as unchecked.", "On 36 measured adiabatic electron affinities of transition metals' compounds (mostly oxides and carbonyls, with only two halides), ωB97M-V is off by a mean of 0.20 eV (9.8%), which passes the limit of 12% that was set beforehand, as do its trends. It had no case like this one, so this counts as unchecked.", "On 14 measured vertical detachment energies (two thirds of them of metal halides' closed-shell anions), ωB97M-V is off by a mean of 0.13 eV (2.7%), but that is too few to judge. It gave no value for 1 more. Its mean signed error is -2.0%, and its largest is 0.22 eV. Its differences between related molecules are 17% off, and 5 of the 5 that are clearly not zero have the right sign. The other methods' mean errors are PBE0-D3(BJ) 11.1% on 14, r²SCAN-D4 15.0% on 14, B2GP-PLYP-D3(BJ) 5.4% on 14, CCSD(T) 1.2% on 14.", "On 16 measured thresholds of dissociative ionisation (of halomethanes, three hydrides and three carbonyls), ωB97M-V is off by a mean of 0.25 eV (2.1%), which passes the limit of 3% that was set beforehand, as do its trends. It had no case like this one, so this counts as unchecked.", "Vertical affinities and the other thresholds have no check of their own."], "check_of_the_search": "120 of these molecules, of up to 25 atoms, were drawn at random and calculated again from other starts, with twice the search. Of 63 main-group ones, 59 kept their ionisation energies and adiabatic affinity within 0.05 eV (about 0.5% of an ionisation energy), and in 1 a value changed by over 0.2 eV or only one search found the ion. Of 57 with a transition metal, 54 kept their ionisation energies and adiabatic affinity within 0.05 eV (about 0.5% of an ionisation energy), and in none a value changed by over 0.2 eV or only one search found the ion.", "check_in_a_second_code": "Psi4 1.11 repeated ωB97M-V's single points for 56 small molecules drawn at random, from its own first guess and with no search for the electronic state. Of 99 adiabatic ionisation energies and affinities, 88 agree within 0.02 eV (about 0.2% of an ionisation energy, or 1% of an affinity), and 9 differ by over 0.1 eV. In 8 of those Psi4's total energies are the higher, as they would be if it stopped in a higher state. The median difference is 0.3 meV. ", "ionisation": {"vertical_ionisation_energy": {"eV": {"ωB97M-V": 9.54, "PBE0-D3(BJ)": 9.2, "r²SCAN-D4": 8.85, "B2GP-PLYP-D3(BJ)": 9.37, "CCSD(T)": 9.55}, "agreement": "They agree on its sign, and span 0.70 eV (7% of ωB97M-V's).", "of_which_eV": {"spin–orbit": -0.03}}, "adiabatic_ionisation_energy": {"eV": {"ωB97M-V": 8.79, "PBE0-D3(BJ)": 8.59, "r²SCAN-D4": 8.46, "B2GP-PLYP-D3(BJ)": 8.68, "CCSD(T)": 8.79}, "agreement": "They agree on its sign, and span 0.33 eV (4% of ωB97M-V's).", "of_which_eV": {"zero-point": -0.04, "spin–orbit": 0.0}}, "the_ion's_relaxation_from_the_neutral's_structure_in_ωB97M-V_eV": -0.73, "the_orbital_that_is_emptied_in_ωB97M-V": {"percent_on": {"C 2p": 71, "Hf 5d": 18, "H 1s": 4}, "rms_radius_Å": 1.9, "without_that_electron_it_is_a": "doublet"}}, "attachment": {"adiabatic_electron_affinity": {"eV": {"ωB97M-V": -0.31, "PBE0-D3(BJ)": -0.3, "r²SCAN-D4": -0.28, "B2GP-PLYP-D3(BJ)": -0.31, "CCSD(T)": -0.19}, "agreement": "They agree on its sign, and span 0.12 eV (39% of ωB97M-V's).", "of_which_eV": {"zero-point": 0.07, "spin–orbit": -0.02}}, "anion's_vertical_detachment_energy": {"eV": {"ωB97M-V": 0.53, "PBE0-D3(BJ)": 0.59, "r²SCAN-D4": 0.64, "B2GP-PLYP-D3(BJ)": 0.53, "CCSD(T)": 0.57}, "agreement": "They agree on its sign, and span 0.11 eV (21% of ωB97M-V's).", "of_which_eV": {"spin–orbit": 0.0}}, "the_extra_electron's_orbital_in_the_relaxed_anion_in_ωB97M-V": {"percent_on": {"Hf 5d": 70, "Hf 6s": 14, "H 1s": 7, "beyond the free atoms' filled and partly filled shells": 7}, "rms_radius_Å": 2.1, "without_that_electron_it_is_a": "singlet"}, "notes": ["At the neutral's structure, HfMe4⁻ isn't bound in these calculations, so no vertical affinity is given.", "In ωB97M-V the anion lies above the neutral and a free electron, so it's at best metastable."]}, "breaking": {"a_threshold_is": "The least energy that an electron has to bring, for two parts at rest in their lowest forms. An ion can appear later than that, since no barrier or rate of breaking is calculated, and attachment happens only at the molecule's resonances, which aren't calculated either. A negative threshold means that the step gives out energy. To break a bond into neutrals or an ion pair, an electron usually has to excite the molecule first, which can take several eV more than the energy given. Only the breaks that are listed were calculated, and another, such as one within a ligand or the loss of H2 or HX, may need less.", "breaks": [{"parts": [{"species": "HfMe3", "name": "trimethylhafnium", "spins": {"HfMe3": "doublet", "HfMe3⁺": "singlet", "HfMe3⁻": "singlet"}, "in_ωB97M-V_eV": {"adiabatic ionisation energy": 6.19, "adiabatic electron affinity": 0.42}}, {"species": "CH3", "name": "methyl radical", "spins": {"CH3": "doublet", "CH3⁺": "singlet", "CH3⁻": "singlet"}, "in_ωB97M-V_eV": {"adiabatic ionisation energy": 9.74, "adiabatic electron affinity": 0.05}}], "thresholds": [{"bond dissociation energy at 0 K": "HfMe4 → HfMe3 + CH3", "eV": {"ωB97M-V": 3.58, "PBE0-D3(BJ)": 3.43, "r²SCAN-D4": 3.31, "B2GP-PLYP-D3(BJ)": 3.5, "CCSD(T)": 3.5}, "agreement": "They agree on its sign, and span 0.27 eV (8% of ωB97M-V's).", "of_which_eV": {"zero-point": -0.14, "spin–orbit": 0.01}}, {"dissociative ionisation": "e⁻ + HfMe4 → HfMe3⁺ + CH3 + 2 e⁻", "eV": {"ωB97M-V": 9.77, "PBE0-D3(BJ)": 9.6, "r²SCAN-D4": 9.5, "B2GP-PLYP-D3(BJ)": 9.68, "CCSD(T)": 9.77}, "agreement": "They agree on its sign, and span 0.27 eV (3% of ωB97M-V's).", "of_which_eV": {"zero-point": -0.1, "spin–orbit": 0.0}, "dissociation_energy_of_HfMe4⁺_into_these_in_ωB97M-V_eV": 0.97}, {"dissociative ionisation": "e⁻ + HfMe4 → HfMe3 + CH3⁺ + 2 e⁻", "eV": {"ωB97M-V": 13.32, "PBE0-D3(BJ)": 13.42, "r²SCAN-D4": 13.46, "B2GP-PLYP-D3(BJ)": 13.27, "CCSD(T)": 13.31}, "agreement": "They agree on its sign, and span 0.19 eV (1% of ωB97M-V's).", "of_which_eV": {"zero-point": -0.09, "spin–orbit": 0.01}, "dissociation_energy_of_HfMe4⁺_into_these_in_ωB97M-V_eV": 4.52}, {"dissociative attachment": "e⁻ + HfMe4 → HfMe3⁻ + CH3", "eV": {"ωB97M-V": 3.16, "PBE0-D3(BJ)": 3.05, "r²SCAN-D4": 2.96, "B2GP-PLYP-D3(BJ)": 2.97, "CCSD(T)": 2.82}, "agreement": "They agree on its sign, and span 0.34 eV (11% of ωB97M-V's).", "of_which_eV": {"zero-point": -0.21, "spin–orbit": 0.02}, "dissociation_energy_of_HfMe4⁻_into_these_in_ωB97M-V_eV": 2.85}, {"dissociative attachment": "e⁻ + HfMe4 → HfMe3 + CH3⁻", "eV": {"ωB97M-V": 3.53, "PBE0-D3(BJ)": 3.5, "r²SCAN-D4": 3.44, "B2GP-PLYP-D3(BJ)": 3.55, "CCSD(T)": 3.45}, "agreement": "They agree on its sign, and span 0.11 eV (3% of ωB97M-V's).", "of_which_eV": {"zero-point": -0.17, "spin–orbit": 0.01}, "dissociation_energy_of_HfMe4⁻_into_these_in_ωB97M-V_eV": 3.22}, {"ion pair": "e⁻ + HfMe4 → HfMe3⁺ + CH3⁻ + e⁻", "eV": {"ωB97M-V": 9.71, "PBE0-D3(BJ)": 9.67, "r²SCAN-D4": 9.63, "B2GP-PLYP-D3(BJ)": 9.73, "CCSD(T)": 9.72}, "agreement": "They agree on its sign, and span 0.10 eV (1% of ωB97M-V's).", "of_which_eV": {"zero-point": -0.13, "spin–orbit": 0.0}}]}], "notes": ["In ωB97M-V the lowest dissociative ionisation here is e⁻ + HfMe4 → HfMe3⁺ + CH3 + 2 e⁻, at 9.77 eV. It's the lowest in the other methods too.", "In ωB97M-V the lowest dissociative attachment here is e⁻ + HfMe4 → HfMe3⁻ + CH3, at 3.16 eV. It's the lowest in the other methods too."]}, "structures": [{"species": "HfMe4", "spin": "singlet", "in_ωB97X-D3(BJ)": {"parts": [{"part": "Hf", "count": 1, "Hirshfeld_charge_e": 0.8}, {"part": "Me", "count": 4, "distances_Å": {"Hf–C": 2.217}, "Hirshfeld_charge_e": -0.2}], "angles_degrees": {"C–Hf–C": [109, 110]}, "zero_point_energy_eV": 3.692, "atoms_Å": "Hf 0.000 0.000 0.000; C 0.683 -1.319 -1.645; H 1.124 -0.741 -2.478; H -0.150 -1.914 -2.065; H 1.454 -2.035 -1.301; C 0.591 -0.878 1.947; H 0.765 -1.968 1.871; H 1.524 -0.426 2.333; H -0.188 -0.725 2.717; C -2.207 0.196 -0.076; H -2.700 -0.484 0.643; H -2.606 -0.045 -1.079; H -2.535 1.224 0.169; C 0.927 2.002 -0.217; H 1.263 2.403 0.757; H 0.218 2.735 -0.646; H 1.811 1.976 -0.882"}}, {"species": "HfMe4⁺", "spin": "doublet", "⟨S²⟩_in_ωB97M-V": 0.75, "starts_relaxed": {"by the learned potential": 18, "by DFT": 3}, "in_ωB97X-D3(BJ)": {"parts": [{"part": "Hf", "count": 1, "Hirshfeld_charge_e": 0.9, "Hirshfeld_spin": 0.17}, {"part": "Me", "count": 3, "distances_Å": {"Hf–C": 2.155}, "Hirshfeld_charge_e": -0.08, "Hirshfeld_spin": 0.01}, {"part": "Me", "count": 1, "distances_Å": {"Hf–C": 2.528}, "Hirshfeld_charge_e": 0.33, "Hirshfeld_spin": 0.79}], "angles_degrees": {"C–Hf–C": [105, 113, 114]}, "zero_point_energy_eV": 3.654, "atoms_Å": "Hf 0.000 0.000 0.000; C 0.615 -1.417 -1.502; H 0.756 -0.953 -2.496; H -0.168 -2.191 -1.611; H 1.553 -1.929 -1.221; C 0.455 -0.944 1.882; H 0.415 -2.042 1.756; H 1.467 -0.696 2.254; H -0.279 -0.671 2.662; C -2.151 0.027 -0.110; H -2.553 -0.841 0.446; H -2.507 -0.051 -1.153; H -2.593 0.936 0.342; C 1.048 2.282 -0.292; H 1.521 2.349 0.699; H 0.107 2.823 -0.467; H 1.672 2.014 -1.158"}}, {"species": "HfMe4⁻", "spin": "doublet", "⟨S²⟩_in_ωB97M-V": 0.75, "starts_relaxed": {"by the learned potential": 18, "by DFT": 2}, "in_ωB97X-D3(BJ)": {"parts": [{"part": "Hf", "count": 1, "Hirshfeld_charge_e": 0.48, "Hirshfeld_spin": 0.76}, {"part": "Me", "count": 4, "distances_Å": {"Hf–C": 2.298}, "Hirshfeld_charge_e": -0.37, "Hirshfeld_spin": 0.06}], "angles_degrees": {"C–Hf–C": [97, 98, 137, 138]}, "zero_point_energy_eV": 3.623, "atoms_Å": "Hf 0.000 0.000 0.000; C 0.390 -1.744 -1.445; H 0.059 -1.564 -2.486; H -0.210 -2.602 -1.060; H 1.443 -2.083 -1.486; C 1.134 -0.846 1.812; H 0.903 -1.902 2.051; H 2.216 -0.805 1.544; H 1.012 -0.261 2.744; C -2.182 0.405 -0.599; H -2.819 -0.499 -0.658; H -2.143 0.839 -1.626; H -2.709 1.140 0.039; C 0.663 2.189 0.228; H 0.147 2.573 1.140; H 0.367 2.851 -0.609; H 1.749 2.327 0.393"}}], "run_times": ["ωB97X-D3(BJ) relaxations of a neutral species, with its vibrations, and its single points in four functionals and with spin–orbit coupling, and its ions at that structure, its Hartree–Fock orbitals and its dipole in small fields, in PySCF, 2 runs (13 to 17 atoms): 410 to 857 s each on 8 vCPUs (AMD EPYC).", "CCSD(T) in a quadruple-zeta basis, in PySCF, 11 runs (13 to 17 atoms): 132 to 6,943 s each on 16 vCPUs (AMD EPYC).", "search over the ions' shapes, conformers and spins, with the learned potential OrbMol-v2, 3 runs (4 to 17 atoms): 24 to 76 s each on 4 vCPUs (AMD EPYC).", "ωB97X-D3(BJ) relaxations of a cation, with its vibrations, and its single points in four functionals and with spin–orbit coupling, in PySCF, 2 runs (13 to 17 atoms): 212 to 531 s each on 8 vCPUs (AMD EPYC).", "ωB97X-D3(BJ) relaxations of an anion, with its vibrations, and its single points in four functionals and with spin–orbit coupling, in PySCF, 2 runs (13 to 17 atoms): 529 to 602 s each on 8 vCPUs (AMD EPYC).", "ωB97X-D3(BJ) relaxations of a neutral species, with its vibrations, and its single points in four functionals and with spin–orbit coupling, and its ions at that structure, its Hartree–Fock orbitals and its dipole in small fields, in PySCF (4 atoms): 35 s on 4 vCPUs (AMD EPYC).", "CCSD(T) in a quadruple-zeta basis, in PySCF, 3 runs (4 atoms): 9 to 14 s each on 4 vCPUs (AMD EPYC).", "ωB97X-D3(BJ) relaxations of a cation, with its vibrations, and its single points in four functionals and with spin–orbit coupling, in PySCF (4 atoms): 17 s on 4 vCPUs (AMD EPYC).", "ωB97X-D3(BJ) relaxations of an anion, with its vibrations, and its single points in four functionals and with spin–orbit coupling, in PySCF (4 atoms): 29 s on 4 vCPUs (AMD EPYC)."]}